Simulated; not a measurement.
{"formula": "ScN", "space_group": "Fm-3m", "property": "point defect", "of": {"defect": "O on N's site"}, "method": {"name": "DD-RSH-CAM supercell at one k-point, with the atoms relaxed from where r²SCAN left them after a search in PBEsol, and corrected for its size, with r²SCAN's changes of energy in a larger supercell of 128 atoms", "program": "VASP 6.6.1, with our DFT code for the band gap and the permittivities, and pydefect 0.10.1 for the correction", "known_error": "Seventeen donors' levels were 0.19 eV from measured ones on average, but the six deeper than 0.1 eV were 0.4 off and the worst 1.7; those tests had no larger supercell and no relaxation in the hybrid."}, "notes": ["Charges from +1 to −1 were calculated, in a supercell of 54 atoms whose images lie 9.5 Å apart. There, at one mean-value k-point, away from Γ, VASP relaxed seven defect structures with PBEsol, and then, with r²SCAN, the best at each charge that the defect held. A relaxation stops, often at its first step in the second functional, once it is predicted to gain under 4 meV more in the first or 8 meV in the second, and that gain is counted. One that runs out of steps may have up to 50 meV left. The size correction (after Kumagai and Oba) uses a static permittivity of 50.", "Only the nearest neighbours are listed, so longer bonds may be left out.", "A shallow level's depth isn't the hybrid's own, since the model takes its mass and permittivity from the study in r²SCAN."], "caution": "Some of these results are doubtful; see the notes after them.", "values": {"host_band_gap_eV": 0.95, "stable_charges": [1, 0], "further_charges_may_be_stable": true, "transition_levels": [{"charges": "+1/0", "above_valence_band_eV": 0.95, "below_conduction_band_eV": 0.0, "kind": "shallow donor"}]}, "structure": {"cell": {"a": 4.498}, "sites": [["Sc", "4a", 0, 0, 0], ["N", "4b", 0.5, 0.5, 0.5]], "relaxed_in": "r²SCAN", "starting_structure": "a measured one from the Crystallography Open Database"}, "ground_state": {"method": "r²SCAN", "program": "our DFT code", "energy_above_hull_meV_per_atom": 0, "magnetic_order": "none"}, "notes_on_the_results": {"notes": ["VASP then relaxed the perfect cell and two of the defect's structures in DD-RSH-CAM, on the same lattice. The perfect cell's atoms hardly moved. The valence-band top is the perfect cell's highest level, moved by r²SCAN's step from its k-point to the true top, and the gap of 0.9 eV is DD-RSH-CAM's by our DFT code. DD-RSH-CAM's share of exact exchange falls from 100% at short range to 10% at long range, which is the inverse of the crystal's electronic permittivity, and is half way between at 0.3 Å.", "With r²SCAN, VASP also relaxed the states that are stable or nearly so in a larger supercell, of 128 atoms whose images lie 12.7 Å apart, and corrected them likewise. That changed their energies by −0.03 eV at +1. DD-RSH-CAM wasn't run in that cell, and its energies at those charges are given the same changes.", "As the Fermi level rises through the gap, the defect's charge goes from +1 to 0. (+1/0) is shallow: no deeper state of its electron was found, and a hydrogen-like model with a calculated band mass of 0.25 free-electron masses binds it by under 0.01 eV. No negative state was found to be stable in the gap.", "Counting from the valence-band top, the study from r²SCAN's energies, in HSE06's gap of 0.9 eV, has (+1/0) shallow, under 0.01 eV from the conduction-band bottom by a hydrogen-like model.", "At a charge of +1, it has 6 Sc at 2.29 Å, where N had 6 Sc at 2.25 Å.", "In DD-RSH-CAM some of the charge is in a band at a charge of 0, so that state is left out.", "The defect's own relaxation in DD-RSH-CAM gained 0.00 eV at +1.", "At a charge of −1 the extra electrons spread widely from each of the search's usual starting structures that settled in PBEsol, whose conduction band lies too low. So three distorted starting structures were relaxed again at a k-point where that band lies 0.48 eV higher. None gave a settled structure with those electrons localised in the gap. A DX centre isn't ruled out.", "These further numbers aren't settled. A state at a charge of 0 isn't counted, since some of the charge is in a band. If it is counted, then by DD-RSH-CAM's own states, at +1 and 0, (+1/0) lies 0.68 eV inside the conduction band. The energy of so spread an electron depends on the cell. At its one k-point, the perfect crystal's lowest empty level lies 0.95 eV above the conduction-band bottom, and the electron gains up to 0.22 eV by exchange with itself.", "The remaining notes are on the crystal's structure and ground state.", "In r²SCAN, a gap as narrow as this crystal's is often half the real one, or less."]}, "run_times": {"this_property": ["Our DFT code, r²SCAN DFPT permittivity and Born charges with their ground state (2 atoms, 10×10×10 k-mesh, 14×14×14 k-mesh for the density and further k-points of its own for the field's response): 14 s on 4 vCPUs (AMD EPYC).", "Our DFT code, RPA@r²SCAN dielectric matrix at one q-point with its ground state (2 atoms, 16 k-points, 204 empty bands, 150 eV screening cutoff): 2 s on 4 vCPUs (AMD EPYC).", "Our DFT code, DD-RSH-CAM single point (2 atoms, 9×9×9 k-mesh): 6 s on 16 vCPUs (AMD EPYC).", "Our DFT code, DD-RSH-CAM's screened stand-in single point with band energies (2 atoms, 9×9×9 k-mesh, bands at 1 k-point): 9 s on 16 vCPUs (AMD EPYC).", "Our DFT code, r²SCAN single point (2 atoms, 7×7×7 k-mesh): 4 s on 4 vCPUs (AMD EPYC).", "Our DFT code, HSE06 single point with band energies (2 atoms, 9×9×9 k-mesh, bands at 1 k-point): 7 s on 16 vCPUs (AMD EPYC).", "Our DFT code, r²SCAN single point with band energies (2 atoms, 9×9×9 k-mesh, bands at 4 k-points): 3 s on 4 vCPUs (AMD EPYC).", "Our DFT code, r²SCAN DFPT Γ-point phonons, permittivity and Born charges with their ground state (2 atoms, 10×10×10 k-mesh, 14×14×14 k-mesh for the density and further k-points of its own for the field's response): 13 s on 4 vCPUs (AMD EPYC).", "pydefect, finite-size charge corrections, 8 runs: 2 to 3 s each on 4 vCPUs (AMD EPYC), summing to 20 s.", "Its runs, timed or not, include those on the perfect crystal, and the semilocal search for the defect's structures."]}}